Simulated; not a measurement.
{"formula": "LaBi3S6", "space_group": "P2_1/m", "property": "refractive index and optical absorption", "method": {"name": "r²SCAN with spin–orbit coupling, by independent particles, with the shift that would give HSE06's gap without the coupling, and without excitons, local fields or phonons", "program": "dft", "known_error": "In our tests it missed 15 measured gaps of compounds of Tl, Pb or Bi by 0.4 eV on average, mostly too low, and eight refractive indices were 4% too high."}, "notes": ["Each transition is smeared by 0.1 eV, which limits how well an onset is placed.", "r²SCAN misplaces the f levels of La, so the transitions from or to them are unreliable.", "The remaining notes are on the crystal's structure and ground state.", "Without spin–orbit coupling, the gap in r²SCAN+rVV10 of a compound of Pb, Bi or Po can be far wider than the real one, as it is in PbTe and Bi₂Te₃.", "With spin–orbit coupling a gap in r²SCAN+rVV10 is usually too narrow, so it needn't be nearer the real one than the gap without."], "caution": "Some of these results are doubtful; see the notes after them.", "structure": {"cell": {"a": 11.668, "b": 4.03, "c": 11.524, "beta": 106.64}, "sites": [["La", "2e", 0.1902, 0.25, 0.0418], ["Bi", "2e", 0.3346, 0.25, 0.4365], ["Bi", "2e", 0.5932, 0.25, 0.1546], ["Bi", "2e", 0.9818, 0.25, 0.6888], ["S", "2e", 0.1168, 0.25, 0.4721], ["S", "2e", 0.2521, 0.25, 0.8032], ["S", "2e", 0.5823, 0.25, 0.4063], ["S", "2e", 0.6097, 0.25, 0.9276], ["S", "2e", 0.7804, 0.25, 0.7535], ["S", "2e", 0.9628, 0.25, 0.1131]], "relaxed_in": "r²SCAN+rVV10", "starting_structure": "a calculated one from the Open Quantum Materials Database"}, "values": {"refractive_index_at_long_wavelengths": 3.24, "electronic_permittivity": 10.5, "refractive_index_at_589_nm": 3.98, "refractive_index_at_589_nm_by_polarisation": {"at 9° from c": 3.84, "nearly perpendicular to the bc plane": 4.02, "along b": 4.07}, "birefringence_at_long_wavelengths": 0.085, "birefringence_at_589_nm": 0.227, "abbe_number": null, "onset_of_direct_absorption_at_1_per_μm_eV": 1.53, "onset_above_band_gap_eV": 0.18, "onset_of_direct_absorption_at_10_per_μm_eV": 2.1, "direct_absorption_at_589_nm_per_μm": 10, "efficiency_of_an_ideal_solar_cell_0.5_μm_thick_by_direct_absorption_percent": 26.7}, "ground_state": {"method": "r²SCAN+rVV10", "program": "dft", "energy_above_hull_meV_per_atom": 3, "magnetic_order": "none"}, "notes_on_the_results": {"notes": ["Every transition is moved up by 0.36 eV, which without the coupling would make the least direct gap 2.05 eV, as in HSE06. The coupling narrows r²SCAN's least direct gap by 0.57 eV, to 1.13 eV, which the shift makes 1.49 eV. It narrows r²SCAN's band gap by 0.66 eV, and the same change turns the 2.01 eV in HSE06 into 1.35 eV.", "The absorption at 589 nm is rough: near that height above the edge, a sum on this k-mesh without the coupling is up to 20% off the converged absorption. The absorption that is given below without the coupling is the converged one.", "The polarisations' onsets lie close together: their spread, from where one reaches 1 per μm to where all do, is 0.06 eV.", "Up to 8 eV, the mean ε₂, smoothed, has a peak of 14 at 4.3 eV.", "Light of 589 nm lies above the direct gap, so the index there is the real part of a complex one, which we haven't tested and which can change fast with the wavelength. The mean index rises by 0.1826 from 656 to 486 nm, for an Abbe number of 16.3, which doesn't count, since the crystal absorbs at or near those wavelengths.", "Sunlight (AM1.5G) offers 34.8 mA/cm² above the band gap of 1.35 eV, of which a film 500 nm thick on a mirror, with no reflection at its front, absorbs 27.8 by direct transitions. With only the radiative loss of a perfect absorber with that gap, a film's efficiency would be 26.7%.", "Without the coupling, by the same functional and shift, absorption would reach 1 per μm at 2.23 eV, which is 0.22 eV above its band gap of 2.01 eV; the spread between polarisations would be 0.33 eV; at 589 nm the absorption would be 0.21 per μm and the index 3.54; a film's efficiency would be 16.4%."]}, "run_times": {"this_property": ["r²SCAN single point, 2 runs (20 atoms): 9 s (18 k-points) and 37 s (84 k-points) on 4 vCPUs (Intel Xeon).", "r²SCAN single point with band energies, 2 runs (20 atoms, 18 k-points): 32 s (bands at 34 k-points) and 69 s (bands at 68 k-points) on 4 vCPUs (Intel Xeon).", "HSE06 single point with band energies (20 atoms, 18 k-points, bands at 5 k-points): 46 s on 16 vCPUs (AMD EPYC).", "r²SCAN+SOC single point with band energies (20 atoms, 18 k-points, with a search for the band edges over many further k-points): 4 s on one H100 GPU.", "r²SCAN+SOC single point with independent-particle optics (20 atoms, 48 k-points, 384-point k-mesh for the optics, 236 empty bands): 38 min on 32 vCPUs (AMD EPYC).", "r²SCAN single point with independent-particle optics (20 atoms, 48 k-points, 384-point k-mesh for the optics, 118 empty bands): 3.1 min on 16 vCPUs (AMD EPYC).", "r²SCAN single point with independent-particle optics (20 atoms, 36 k-points, 118 empty bands): 19 min on 4 vCPUs (AMD EPYC).", "Together these used 23 vCPU-hours and 4 s of an H100."]}}